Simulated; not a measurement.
{"film": "amorphous In–Ga–Zn oxide (In:Ga:Zn = 5:1:3)", "defect": "an oxygen vacancy", "method": "Plane-wave PAW DFT in VASP 6.6.1, with the potentials In_d, Ga_d_GW, Zn, O and H, at 450 eV, in a periodic amorphous cell of about 72 metal atoms, made self-consistent at the one k-point (¼, ¼, ¼). Each run begins with a rough one in PBEsol, which in a charged cell gives a BRMIX warning, as it starts from neutral atoms. Every run is a single point at a structure that r²SCAN relaxed in our DFT code, in a cell that a learned potential had quenched. A defect's structure is a minimum from a search about one site. It needn't be the lowest there, nor its charge the stable one. The cell has one defect for about 100 O, and a uniform background cancels any charge. Its O are matched to the perfect film's by the least movement, which also names any vacant site, and a distance from the defect is from the nearest of that site and its H. The O K edge is the absorption of X-rays by one O's 1s electron, in the dipole approximation, as the mean of three polarisations. The cell is made self-consistent, without spin, with a whole 1s electron or half of one taken from that O and from the cell, in the meta-GGA r²SCAN or LAK. With that density held, the empty levels are found at four special k-points. A line's energy is its level, plus the cost in total energy of the whole hole in the same functional, plus one constant for each method, which puts crystalline ZnO's highest peak at 537.6 eV, the median of seven published spectra, which span 1.1 eV. Lines are Gaussians, 1 eV wide at half height, and there are no vibrations or excitations of a second electron. Everything is for 528 to 548 eV. The edge is where the cross-section first reaches 0.25 Mb, the mean energy is weighted by it, and a peak is a maximum that stands out by 3% of the highest. An initial-state shift is the depth of r²SCAN's 1s level with no hole, less the mean in the perfect cell. For that, the levels of the half of the atoms that lie furthest from the defect are aligned with the perfect cell's. The O is the hydroxyl's, or at a vacancy the one within 4 Å whose level the vacancy changes most, up or down. It's compared with the O at the same site of the perfect film. A film's spectrum would be the mean over all its O. In, Ga and Zn count as bonded to O within 2.65, 2.35 and 2.5 Å, and to H within 2.45, 2.2 and 2.25, and H to O within 1.3.", "film's_making": "The film is modelled by 6 cubic, periodic and stoichiometric cells of 168 atoms, with no surface and no hydrogen of their own. A learned potential cooled each from a melt, at 10 K/ps from 1,900 to 700 K, at no pressure. 2 more of this film's cells were dropped for beginning to crystallise. r²SCAN relaxed the cells to zero pressure, though a cube keeps a shear stress of about 1 GPa, and aged them: it put a vacancy (neutral, and +2) or a proton at each O, or a hydride beside each metal atom, relaxed, undid that and relaxed again, and kept any form that was over 0.04 eV lower with no O–O or metal–metal bond. A wider search can still find lower ones. A sputtered or ALD film isn't made so, and its structure may differ.", "known_errors": "At three sites in r²SCAN with a whole hole, a 3×3×3 mesh in place of the four k-points changed the cross-section by 1% on average, and moved the edge and peaks by at most 0.1 eV, though a faint peak can come or go. No larger cell was tried, and no second code has repeated a spectrum.", "lab_check": "Six measured peaks of crystalline β-Ga₂O₃, In₂O₃ and Mg(OH)₂ were compared with our nearest ones. On the scale that we had fixed beforehand, from the highest peaks of ZnO and MgO, r²SCAN's with a whole hole were 1.0 eV off on average, or 30% of the peaks' spacing, which misses our bar of 15%. That matched different peaks of MgO, so after seeing the spectra we set the scale here on ZnO alone. On it the miss is 0.5 eV (15%) with a whole hole in either functional, which is no fresh test. Half a hole does as well on the oxides, but gives no separate first peak in the hydroxide. The heights weren't checked, and we found no measured spectrum of a film like these or of a defect.", "series": "O K edges: oxygen vacancies in amorphous In–Ga–Zn oxide (In:Ga:Zn = 5:1:3)", "cell": {"name": "cell 3, site 125", "atoms_with_no_defect": "In40 Ga8 Zn24 O96", "side_Å": 12.96, "film's_density_g/cm³": 6.31}, "charge": "0", "metals_about_the_vacant_site_in_the_perfect_film": "In4", "atoms_within_4_Å_of_the_defect_or_described_below,_by_their_numbers_in_this_cell,_xyz_in_Å": "the vacant site: 0.00 0.00 0.00; In 24: 0.75 -1.22 -1.09; In 0: -1.72 0.46 -1.28; In 34: 1.17 2.02 -0.07; O 159: -0.86 2.25 -0.73; In 22: -0.67 0.23 2.43; O 166: 0.72 1.66 2.00; O 119: -1.32 -1.59 -1.76; O 118: 0.67 -1.47 2.28; O 88: 3.02 1.16 0.32; O 137: -3.40 -0.13 -0.27; O 147: 0.87 -0.66 -3.25; O 127: 0.54 -3.38 -0.72; O 94: -2.19 1.63 2.21; O 91: 1.64 2.18 -2.23; O 121: 2.83 -1.94 -1.45; In 6: 0.21 -3.45 1.39; O 140: -1.86 -3.11 0.89; Zn 50: 2.75 -1.64 2.12; O 120: -1.77 0.71 -3.40", "about_this_form": ["In r²SCAN this form's highest filled level lies 0.3 to 0.7 eV under the conduction edge. "], "O": "atom 159", "is": "the most changed O within 4 Å", "neighbours_(and_how_many_O_each_metal_has)": "Ga at 1.85 Å (4 O), In at 2.06 Å (4 O), In at 2.14 Å (5 O)", "from_the_defect_Å": 2.52, "in_the_perfect_film": "Ga at 1.82 Å (4 O), In at 2.08 Å (5 O), In at 2.18 Å (6 O)", "moved_from_there_Å": 0.21, "initial-state_shift_in_r²SCAN_eV": 0.29, "of_which_the_change_from_the_perfect_film_eV": 0.42, "absorption_in_the_perfect_film": {"cross-section_in_Mb_at_every_0.5_eV_from_528_eV": {"r²SCAN, whole hole": "0.00 0.00 0.00 0.00 0.01 0.03 0.08 0.20 0.38 0.58 0.80 0.93 0.91 0.73 0.63 0.65 0.65 0.65 0.67 0.66 0.64 0.62 0.63 0.60 0.52 0.49 0.55 0.59 0.55 0.48 0.41 0.43 0.47 0.47 0.42 0.36 0.36 0.36 0.34 0.32 0.33", "r²SCAN, half a hole": "0.00 0.00 0.00 0.01 0.02 0.06 0.13 0.24 0.37 0.53 0.77 0.98 0.95 0.77 0.73 0.72 0.70 0.74 0.77 0.77 0.75 0.74 0.77 0.74 0.65 0.64 0.70 0.71 0.67 0.57 0.53 0.56 0.59 0.55 0.46 0.44 0.44 0.41 0.39 0.38 0.37", "LAK, whole hole": "0.00 0.00 0.00 0.00 0.01 0.04 0.10 0.22 0.41 0.60 0.80 0.93 0.88 0.69 0.62 0.64 0.63 0.63 0.65 0.64 0.60 0.58 0.59 0.58 0.51 0.47 0.52 0.57 0.55 0.49 0.42 0.43 0.46 0.46 0.41 0.36 0.36 0.35 0.33 0.32 0.32"}, "peaks_in_eV_(and_Mb)": {"r²SCAN, whole hole": "533.7 (0.94), 537.1 (0.67), 541.4 (0.59), 544.3 (0.47)", "r²SCAN, half a hole": "533.7 (1.01), 537.3 (0.77), 539.1 (0.77), 541.2 (0.71), 544.0 (0.59)", "LAK, whole hole": "533.6 (0.94), 537.1 (0.65), 541.6 (0.57), 544.3 (0.47)"}, "edge_eV": {"r²SCAN, whole hole": 531.66, "r²SCAN, half a hole": 531.55, "LAK, whole hole": 531.59}, "mean_energy_eV": {"r²SCAN, whole hole": 538.71, "r²SCAN, half a hole": 538.92, "LAK, whole hole": 538.68}}, "absorption_with_the_defect": {"cross-section_in_Mb_at_every_0.5_eV_from_528_eV": {"r²SCAN, whole hole": "0.00 0.00 0.00 0.00 0.00 0.03 0.13 0.31 0.49 0.61 0.75 0.84 0.87 0.82 0.71 0.69 0.69 0.65 0.61 0.59 0.61 0.61 0.60 0.62 0.60 0.54 0.51 0.52 0.51 0.46 0.40 0.39 0.41 0.43 0.39 0.34 0.31 0.30 0.29 0.27 0.28", "r²SCAN, half a hole": "0.00 0.00 0.00 0.00 0.03 0.09 0.23 0.41 0.49 0.61 0.76 0.82 0.87 0.85 0.82 0.83 0.79 0.75 0.71 0.74 0.76 0.73 0.75 0.79 0.71 0.64 0.65 0.66 0.62 0.55 0.50 0.50 0.52 0.49 0.43 0.39 0.38 0.35 0.31 0.31 0.32", "LAK, whole hole": "0.00 0.00 0.00 0.00 0.01 0.04 0.16 0.33 0.48 0.61 0.78 0.85 0.84 0.76 0.68 0.69 0.67 0.61 0.58 0.56 0.59 0.58 0.57 0.60 0.59 0.53 0.48 0.49 0.49 0.45 0.40 0.39 0.42 0.42 0.38 0.33 0.30 0.30 0.28 0.27 0.28"}, "peaks_in_eV_(and_Mb)": {"r²SCAN, whole hole": "534.0 (0.87), 538.2 (0.62), 544.4 (0.43)", "r²SCAN, half a hole": "534.1 (0.88), 537.8 (0.76), 539.4 (0.79), 541.4 (0.66)", "LAK, whole hole": "533.6 (0.85), 539.7 (0.60), 544.3 (0.43)"}, "edge_eV": {"r²SCAN, whole hole": 531.35, "r²SCAN, half a hole": 531.05, "LAK, whole hole": 531.27}, "mean_energy_eV": {"r²SCAN, whole hole": 538.43, "r²SCAN, half a hole": 538.56, "LAK, whole hole": 538.39}}, "change_from_the_perfect_film_eV": {"edge": {"r²SCAN, whole hole": -0.31, "r²SCAN, half a hole": -0.5, "LAK, whole hole": -0.32}, "mean energy": {"r²SCAN, whole hole": -0.28, "r²SCAN, half a hole": -0.37, "LAK, whole hole": -0.29}}, "run_times": ["r²SCAN ground state, with core levels and field gradients, in VASP, 2 runs (167 to 168 atoms): 543 to 667 s each on 16 vCPUs (Intel Xeon).", "r²SCAN single point with a core hole, and its absorption at that density, in VASP, 2 runs (167 to 168 atoms): 1,784 to 1,871 s each on 16 vCPUs (AMD EPYC, Intel Xeon).", "r²SCAN single point with half a core hole, and its absorption at that density, in VASP, 2 runs (167 to 168 atoms): 2,611 to 2,655 s each on 16 vCPUs (AMD EPYC).", "LAK single point with a core hole, and its absorption at that density, in VASP, 2 runs (167 to 168 atoms): 1,442 to 1,942 s each on 16 vCPUs (AMD EPYC, Intel Xeon).", "LAK ground state, with core levels and field gradients, in VASP, 2 runs (167 to 168 atoms): 601 to 1,115 s each on 16 vCPUs (AMD EPYC, Intel Xeon)."]}